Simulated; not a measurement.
{"formula": "Ca4Nb2O9", "space_group": "P2_1/c", "property": "point defect", "of": {"defect": "O vacancy", "site": ["O", "4e", 0.1466, 0.6665, 0.6001]}, "method": {"name": "HSE06 supercell at one k-point, with the atoms held where r²SCAN left them after a search in PBEsol, and corrected for its size", "program": "VASP 6.6.1, with our DFT code for the band gap and the permittivities, and pydefect 0.10.1 for the correction", "known_error": "Seven anion vacancies' levels were 0.5 eV from measured ones on average."}, "notes": ["In such a compound of Nb, HSE06's gap may be too wide as well as too narrow, and the levels' depths err with it.", "The remaining notes are on the crystal's structure and ground state.", "A crystal with this formula and space group has been made, but this one began from another, predicted structure, and needn't have the same arrangement of atoms.", "In a wide-gap oxide of Ti, V, Nb, Ta, Mo or W, the gap in r²SCAN is typically 0 to 15% below the measured edge of absorption, by our tests."], "caution": "Some of these results are doubtful; see the notes after them.", "values": {"host_band_gap_eV": 4.6, "stable_charges": [2, 1, 0], "further_charges_may_be_stable": true, "transition_levels": [{"charges": "+2/+1", "above_valence_band_eV": 4.03, "below_conduction_band_eV": 0.57}, {"charges": "+1/0", "above_valence_band_eV": null, "below_conduction_band_eV": null}]}, "structure": {"cell": {"a": 7.925, "b": 5.793, "c": 18.387, "beta": 114.97}, "sites": [["Ca", "4e", 0.0777, 0.0687, 0.8338], ["Ca", "4e", 0.1596, 0.005, 0.6656], ["Ca", "4e", 0.2581, 0.5549, 0.0106], ["Ca", "4e", 0.4111, 0.0519, 0.1636], ["Nb", "2a", 0, 0, 0], ["Nb", "2b", 0.5, 0, 0], ["Nb", "4e", 0.3196, 0.517, 0.8308], ["O", "4e", 0.1066, 0.2122, 0.5549], ["O", "4e", 0.1531, 0.0483, 0.3804], ["O", "4e", 0.1466, 0.6665, 0.6001], ["O", "4e", 0.1834, 0.1751, 0.2421], ["O", "4e", 0.207, 0.7058, 0.2793], ["O", "4e", 0.2226, 0.5375, 0.4683], ["O", "4e", 0.4602, 0.1962, 0.9048], ["O", "4e", 0.4679, 0.0444, 0.6969], ["O", "4e", 0.4904, 0.7167, 0.9363]], "relaxed_in": "r²SCAN", "starting_structure": "a calculated one from the Materials Project"}, "ground_state": {"method": "r²SCAN", "program": "our DFT code", "energy_above_hull_meV_per_atom": 15, "magnetic_order": "none"}, "notes_on_the_results": {"notes": ["By its imaginary polar vibration the perfect crystal would distort at 0 K, and these numbers are for the undistorted form.", "Charges from +2 to 0 were calculated, in a supercell of 120 atoms whose images lie 9.8 Å apart. There, at one mean-value k-point, away from Γ, VASP relaxed seven defect structures with PBEsol, and then, with r²SCAN, the best at each charge that the defect held. A relaxation stops, often at its first step in the second functional, once it is predicted to gain under 4 meV more in the first or 8 meV in the second, and that gain is counted. One that runs out of steps may have up to 50 meV left. The size correction (after Kumagai and Oba) uses a static permittivity taken as 28 to over 200 by axis. In our DFT code's perturbation theory with r²SCAN a polar vibration is imaginary, at 110i cm⁻¹, so the crystal has no static permittivity of its own, and that vibration is taken as real and very soft. Of three sites it is on the one that is lowest at a charge of +2, by 0.37 and 0.65 eV in PBEsol. Its other charges were started only there, and on another site its levels may differ. Of the nine sites that O has, only three were calculated.", "VASP then ran HSE06 on two of the defect's structures and on the perfect cell, with the atoms held. Those are the states that were stable in r²SCAN or might become so, and the hybrid hasn't tested any other charge. The valence-band top is the perfect cell's highest level, moved by r²SCAN's step from its k-point to the true top, and the gap of 4.6 eV is HSE06's by our DFT code.", "As the Fermi level rises through the gap, the defect's charge goes from +2 to +1, then 0. (+2/+1) lies 4.03 eV above the valence-band top and 0.57 eV below the conduction-band bottom. (+1/0) isn't settled: at a charge of 0, a further electron may well be held like the one before it, but this method can't show by how much. It isn't known whether the defect can turn negative.", "Counting from the valence-band top, the study from r²SCAN's energies, in the same gap, has (+2/+1) at 3.79 eV; (+1/0) not settled. That study's energy at a charge of +1 isn't plain r²SCAN's, whose self-interaction tends to spread a carrier. The trapped electron's energy is taken from its orbital, as calculated in the same structure without that carrier.", "At a charge of +2, its nearest Nb (at first 1.96 Å away) moves about 0.15 Å outwards, and its 2 nearest Ca (at first 2.29 Å away) move by 0.1 to 0.3 Å outwards. At a charge of +1, with one unpaired electron and 71% of the atoms' spin on one Nb, its nearest Nb (at first 1.96 Å away) moves about 0.1 Å outwards, and its 2 nearest Ca (at first 2.29 Å away) move about 0.2 Å outwards.", "With self-interaction taken out, the study in r²SCAN traps an electron 0.81 eV from the conduction-band bottom, at a charge of +1. Methods can differ by half an eV or more on such a carrier, even on one structure.", "The remaining notes are on the crystal's structure and ground state.", "The crystal lies 15 meV per atom above another structure of this formula, one from the Materials Project in space group P2_1/c too but with its atoms arranged differently."]}, "run_times": {"this_property": ["Our DFT code, r²SCAN single point (60 atoms, 12 k-points): 8 s on 16 vCPUs (AMD EPYC).", "Our DFT code, HSE06 single point with band energies (60 atoms, 8 k-points, bands at 2 k-points): 4.0 min on 32 vCPUs (Intel Xeon).", "Our DFT code, r²SCAN single point with band energies (60 atoms, 30 k-points, bands at 4 k-points): 12 s on 16 vCPUs (AMD EPYC).", "Our DFT code, r²SCAN DFPT Γ-point phonons, permittivity and Born charges with their ground state (60 atoms, 12 k-points, further k-points of its own for the field's response): 3.3 min on 16 vCPUs (AMD EPYC).", "pydefect, finite-size charge corrections, 11 runs: 3 to 13 s each on 4 vCPUs, summing to 50 s.", "Its runs, timed or not, include those on the perfect crystal, and the semilocal search for the defect's structures."]}}